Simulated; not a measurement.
{"formula": "ScIr2SiB", "space_group": "I4mm", "property": "relaxed structure and formation energy", "method": {"name": "r²SCAN", "program": "our DFT code", "known_error": "On alloys and other crystals with few anions or none in our tests, it missed measured formation enthalpies by 0.05 eV per atom and volumes by 1.5% on average. Its competing phases and elements may have used any of our builds. Put on one zero, their energies agreed within 0.13 meV per atom in nine of ten, but about one magnetic run in fifty ended in another state."}, "notes": ["A learned potential took the relaxation's first steps, and DFT finished it. No distortion of lower symmetry was looked for, except any that an order of spins or orbitals brings, so the crystal may be unstable against one.", "The values with spin–orbit coupling rest on a further run, with no atom moved. All the others leave it out. In our tests on six compounds, our DFT code and VASP differed by 0.01 eV per atom on average in the coupling's effect on the formation energy.", "The hull is built from a list of measured and predicted phases of these elements, in the same method. Most of those were relaxed by a learned potential and then loosely by DFT, which in a few left the potential's cell as it was.", "In our tests the cohesive energies of 22 transition metals missed by 0.4 eV per atom on average, and a compound carries its elements' errors in proportion.", "The states at the Fermi level are averaged over about 0.1 eV.", "Our list of phases has no other structure of this formula, so none was compared."], "values": {"formation_energy_eV_per_atom": -0.927, "energy_above_hull_meV_per_atom": 34, "cohesive_energy_eV_per_atom": 6.75, "band_gap_eV": 0.0, "states_at_fermi_level_per_eV_per_atom": 0.26, "unenhanced_sommerfeld_coefficient_mJ_per_K2_per_mol_of_atoms": 0.6, "density_g_per_cm3": 11.28, "volume_Å3_per_atom": 13.79, "magnetic_order": "none", "formation_energy_with_spin_orbit_eV_per_atom": -0.911, "band_gap_with_spin_orbit_eV": 0.0, "states_at_fermi_level_with_spin_orbit_per_eV_per_atom": 0.26, "dimensions_of_bonding": 3, "is_polar": true, "nearest_neighbours_Å": {"Si–B": 2.12, "Ir–B": 2.21, "Sc–Ir": 2.91}, "neighbours": {"Sc": "8 Ir (4 at 2.91 and 4 at 3.05 Å), 4 Si at 2.94 Å and 4 B at 2.99 Å [1 more B at 3.36 Å]", "Ir": "2 B at 2.21 Å, 2 Si at 2.38 Å, 4 Ir at 2.77 Å and 4 Sc (2 at 2.91 and 2 at 3.05 Å)", "Si": "1 B at 2.12 Å, 4 Ir at 2.38 Å and 4 Sc at 2.94 Å", "B": "1 Si at 2.12 Å, 4 Ir at 2.21 Å and 4 Sc at 2.99 Å"}, "shortest_distances_of_other_pairs_Å": {"Sc–Sc": 3.92, "Si–Si": 3.92}, "lowest_mixture_of_other_formulas": [{"formula": "Sc2Ir5SiB2", "space_group": "P4/mbm", "share_of_atoms": 0.289, "formation_energy_eV_per_atom": -0.927, "structure_is_from": "the Materials Project"}, {"formula": "Sc4Ir7Si6", "space_group": "Im-3m", "share_of_atoms": 0.266, "formation_energy_eV_per_atom": -1.129, "structure_is_from": "the Materials Project"}, {"formula": "Sc5Ir19Si12", "space_group": "P-62m", "share_of_atoms": 0.231, "formation_energy_eV_per_atom": -0.964, "structure_is_by_analogy": true}, {"formula": "Sc2IrB6", "space_group": "Pbam", "share_of_atoms": 0.213, "formation_energy_eV_per_atom": -0.792, "structure_is_from": "the Materials Project"}], "energy_above_that_mixture_meV_per_atom": 34}, "structure": {"cell": {"a": 3.92, "c": 8.976}, "sites": [["Sc", "2a", 0, 0, 0], ["Ir", "4b", 0, 0.5, 0.2396], ["Si", "2a", 0, 0, 0.3898], ["B", "2a", 0, 0, 0.6257]], "relaxed_in": "r²SCAN", "before_relaxation": {"source": "a calculated one from the Open Quantum Materials Database", "space_group": "I4mm", "cell": {"a": 3.938, "c": 9.014}, "sites": [["Sc", "2a", 0, 0, 0], ["Ir", "4b", 0, 0.5, 0.2391], ["Si", "2a", 0, 0, 0.3917], ["B", "2a", 0, 0, 0.6256]]}}, "notes_on_the_results": {"notes": ["The formation energy is relative to hcp Sc (ferromagnetic in r²SCAN, unlike the real metal; the moments lower that metal by about 40 meV per Sc atom), fcc Ir, diamond Si and α-rhombohedral B.", "No lower state came from starting with parallel or opposed spins."]}, "run_times": {"relaxation_and_ground_state": ["The learned potential PET-MAD, first guess at the structure, which DFT may not use (5 atoms): 10 s on 4 vCPUs (Intel Xeon).", "Our DFT code, r²SCAN single point, 8 runs: from 7 s (5 atoms, 512 k-points, light settings) to 26 s (10 atoms, 256 k-points, spin-polarised, light settings) on 4 vCPUs (AMD EPYC), summing to 1.7 min.", "Our DFT code, r²SCAN single point (10 atoms, 256 k-points, spin-polarised, light settings): 9 s on 16 vCPUs (AMD EPYC).", "Our DFT code, r²SCAN relaxation (5 atoms, 600 k-points, 7 steps): 16 s on 4 vCPUs (AMD EPYC).", "Our DFT code, r²SCAN single point with band energies (5 atoms, 600 k-points, bands at 278 k-points): 14 s on 4 vCPUs (AMD EPYC).", "Our DFT code, r²SCAN single point with density of states (5 atoms, 256 k-points, 2,048-point k-mesh for the density of states): 16 s on 4 vCPUs (AMD EPYC).", "Our DFT code, r²SCAN+SOC single point with density of states (5 atoms, 256 k-points, 2,048-point k-mesh for the density of states): 12 s on 16 vCPUs (Intel Xeon).", "Together these used 16 vCPU-minutes."]}}